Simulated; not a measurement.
{"formula": "Pd4SnAs", "space_group": "Pnma", "property": "orbital make-up of the electronic states", "method": {"name": "r²SCAN, with Löwdin's projections of the states", "program": "our DFT code", "known_error": "In our tests on 61 crystals, our DFT code and VASP agreed within 0.05 eV on a centre and 1 point on a share nine times in ten, but another choice of orbitals often changes a share by 10 to 60% of itself, and typically moves a centre by 0.1 eV, or by 0.3 for an early metal's d and 0.7 for a metal's p."}, "notes": ["Our DFT code projects the states on free atoms' orbitals, made orthogonal by Löwdin's method, and our own script averages over energy, so counts and shares are approximate.", "A shell's centre is the mean energy of the middle 80% of its filled states, over all its element's atoms, and its marks are the means around their 10% and 90% points. Its count includes its share of the bonds, so a formally empty shell has one too.", "Energies are from the Fermi level, and states are counted down to −12 eV, or −17 for Sn 5s, Sn 5p, As 4s and As 4p. A shell may have gaps between its marks, so its centre is a mean and needn't be a level. Weight in a distant band can pull a mark far out, and the centre too.", "Densities of states are of both spins, and are converged to about 5%, except beside narrow peaks and in dips. Those at the Fermi level are averaged over about 0.1 eV, so beside a steep edge they take in its tail.", "The rest of the states lies in shells that aren't named, such as most elements' outer s, or in no orbital, as between the atoms. Most metals' empty p shells aren't projected on, so their neighbours' counts and shares take in part of that weight.", "These states are calculated without spin–orbit coupling, which would split Sn 5p."], "values": {"filled_shells": {"Pd 4d": {"electrons_per_atom": 9.3, "centre_eV": -3.37, "lower_mark_eV": -5.4, "upper_mark_eV": -1.8}, "Sn 5s": {"electrons_per_atom": 1.3, "centre_eV": -8.44, "lower_mark_eV": -10.1, "upper_mark_eV": -2.4}, "Sn 5p": {"electrons_per_atom": 2.6, "centre_eV": -4.13, "lower_mark_eV": -6.7, "upper_mark_eV": -0.9}, "As 4s": {"electrons_per_atom": 1.7, "centre_eV": -12.02, "lower_mark_eV": -13.3, "upper_mark_eV": -3.6}, "As 4p": {"electrons_per_atom": 3.4, "centre_eV": -4.98, "lower_mark_eV": -6.8, "upper_mark_eV": -1.1}}, "states_at_the_fermi_level_per_eV_per_atom": 0.29, "mean_states_per_eV_per_atom_in_ranges_from_the_fermi_level": {"−1.5 to 0 eV": 0.37, "−0.3 to 0 eV": 0.25, "0 to 0.3 eV": 0.33, "0 to 1.5 eV": 0.4}, "shares_at_the_fermi_level_percent": {"Pd 4d": 43, "As 4p": 21, "Sn 5p": 18, "As 4s": 5, "Sn 5s": 3, "the rest": 11}, "states_at_the_fermi_level_per_eV_per_atom_of_its_element": {"Pd 4d": 0.18, "Sn 5s": 0.059, "Sn 5p": 0.3, "As 4s": 0.08, "As 4p": 0.35}}, "structure": {"cell": {"a": 6.995, "b": 3.301, "c": 16.888}, "sites": [["Pd", "4c", 0.0146, 0.25, 0.2099], ["Pd", "4c", 0.0434, 0.25, 0.9324], ["Pd", "4c", 0.1011, 0.25, 0.4405], ["Pd", "4c", 0.1646, 0.25, 0.6594], ["Sn", "4c", 0.2924, 0.25, 0.8122], ["As", "4c", 0.2403, 0.25, 0.055]], "relaxed_in": "r²SCAN", "starting_structure": "a calculated one from the Alexandria database"}, "ground_state": {"method": "r²SCAN", "program": "our DFT code", "energy_above_hull_meV_per_atom": 19, "magnetic_order": "none"}, "notes_on_the_results": {"notes": ["Within 1.5 eV of the Fermi level the density of states, per eV and atom and averaged over about 0.1 eV, is highest (0.64) at −1.40 eV. Within 1.5 eV of the Fermi level it is lowest (0.21) at −0.55 eV."]}, "run_times": {"this_property": ["Our DFT code, r²SCAN single point with density of states (24 atoms, 165 k-points, 800-point k-mesh for the density of states): 3.8 min on 16 vCPUs (Intel Xeon)."]}}